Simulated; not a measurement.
{"formula": "C2H9N9O", "space_group": "P-1", "property": "Bader charges", "method": {"name": "r²SCAN+rVV10, with Bader's analysis of the density", "program": "our DFT code", "known_error": "In our tests on over 100 crystals, our DFT code's and VASP's mean charges of an element differed by 0.01 e in the median, and by about 0.3 e at most, in perchlorates, where our DFT code's match a calculation with all the electrons."}, "notes": ["Sites are numbered by element in the order of the structure's list, and are given only where an element's atoms differ by 0.05 e or more.", "A Bader charge is not an oxidation state: in a salt it's usually smaller, and in an alloy it also counts how the atoms share the space.", "Our own script averages the atoms' charges, and gives any maximum of the density on a bond between two like atoms of a non-metal or metalloid to those atoms.", "The remaining notes are on the crystal's structure and ground state.", "In a crystal of molecules, the gap in r²SCAN+rVV10 was typically 35 to 45% narrower than by G₀W₀ in our tests."], "structure": {"cell": {"a": 6.58, "b": 6.541, "c": 9.128, "alpha": 72.51, "beta": 71.17, "gamma": 68.64}, "sites": [["C", "2i", 0.2178, 0.1406, 0.1415], ["C", "2i", 0.2666, 0.5016, 0.4657], ["H", "2i", 0.1059, 0.0912, 0.6597], ["H", "2i", 0.1405, 0.4175, 0.7045], ["H", "2i", 0.1707, 0.7592, 0.5747], ["H", "2i", 0.2987, 0.8156, 0.3684], ["H", "2i", 0.2877, 0.6107, 0.1273], ["H", "2i", 0.3453, 0.2725, 0.3311], ["H", "2i", 0.3719, 0.0407, 0.6563], ["H", "2i", 0.3794, 0.0759, 0.9055], ["H", "2i", 0.4405, 0.5012, 0.8717], ["O", "2i", 0.3776, 0.0645, 0.2106], ["N", "2i", 0.0031, 0.7658, 0.7976], ["N", "2i", 0.0338, 0.238, 0.9555], ["N", "2i", 0.1068, 0.7086, 0.9161], ["N", "2i", 0.205, 0.3621, 0.6013], ["N", "2i", 0.2396, 0.7115, 0.4683], ["N", "2i", 0.237, 0.1433, 0.988], ["N", "2i", 0.2472, 0.1371, 0.6], ["N", "2i", 0.3538, 0.425, 0.3322], ["N", "2i", 0.4038, 0.5762, 0.1896]], "relaxed_in": "r²SCAN+rVV10", "starting_structure": "a calculated one from the Materials Cloud three-dimensional crystals database, as copied in the data set Massive Atomic Diversity"}, "values": {"mean_charges_e": {"C": 1.83, "H": 0.47, "O": -1.3, "N": -0.73}, "charges_of_unlike_sites_e": {"H1": 0.41, "H2": 0.47, "H3": 0.5, "H4": 0.52, "H5": 0.41, "H6": 0.51, "H7": 0.42, "H8": 0.55, "H9": 0.44, "N1": -0.76, "N2": -0.13, "N3": -0.15, "N4": -0.93, "N5": -1.35, "N6": -0.88, "N7": -0.71, "N8": -0.95, "N9": -0.73}, "mean_basin_volumes_Å3": {"C": 4.4, "H": 2.8, "O": 15.5, "N": 13.3}}, "ground_state": {"method": "r²SCAN+rVV10", "program": "our DFT code", "energy_above_hull_meV_per_atom": 208, "magnetic_order": "none"}, "run_times": {"this_property": ["Our DFT code, r²SCAN+rVV10 single point with Bader charges (42 atoms, 120 k-points): 16 s on 16 vCPUs (AMD EPYC)."]}}